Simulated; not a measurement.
{"material": "Nb₃Ga on SiGe(110)", "family": "metallic compounds on silicon and germanium", "design": {"semiconductor": "SiGe", "face": "(110)", "contact": "Nb3Ga"}, "name": "Nb₃Ga on SiGe(110)", "semiconductor": "SiGe", "semiconductor_face": "(110)", "contact": "Nb3Ga", "contact_structure": "relaxed from COD 1522559", "contact_space_group": "Pm-3n", "spin": "none, so any magnetic order is left out", "terminating_element": null, "segregated_element": null, "method": "Periodic cells of alternating semiconductor and contact, each with two interfaces and its own orientation of the contact, which takes the strain. The learned potential PET-MAD chose each cell's endings and arrangement. Our DFT code then relaxed all but the semiconductor's middle in r²SCAN (PAW, 480 eV). A barrier joins r²SCAN's Fermi level to the bulk's HSE06 band edges through the electrostatic potential in that middle, with spin–orbit coupling in the valence edge. It and the interface energy are means of the cell's two interfaces. The interface energy is against the bulk semiconductor and the strained contact, whose strain energy is the learned potential's, at the chemical potentials given, which are in the middle of any range that is left free, and against the pure element for any added atoms. That with no reservoir has each cell at the potentials that favour it least, of those that the two crystals allow. A relaxation has settled once its forces are under 0.12 eV/Å and the next step promises under 0.03 eV, or once they are under 0.35 eV/Å and two steps have gained under 0.03 eV.", "check_against_measurements": {"summary": "This method failed its comparison with measurements on such contacts. Against published barriers of 12 compound contacts on Si and Ge, half of them sputtered nitrides and most with one reading, it was 0.30 eV off (root mean square). The difference between two contacts was 0.36 eV off, which is worse than the 0.26 eV of predicting none, and had the right sign in only 7 of 18 pairs that differ by 0.2 eV or more. Three of the nitrides, including the worst miss, had an amorphous layer at the interface, which the calculation lacks, but it fails without them too. SiGe and interface energies are unchecked. So these values are this method's, and aren't known to be a real contact's.", "properties": {}}, "notes": ["every interface is clean and at 0 K; the search lets the outer 3 to 4 Å of each crystal mix, which for a reactive metal can take up most or all of the contact, as that may be only 11 Å thick", "the search is short and can miss the lowest arrangement, and the barriers have no image lowering or band bending", "the k-mesh is shifted to leave out the zone's centre, so states at a band's very edge aren't sampled; a negative barrier means that the Fermi level lies in the band, and its size is rough", "VASP supplied the band edges' small steps from the k-mesh to the true extrema, and the spin–orbit shift", "SiGe is an ordered crystal, which stands for the alloy with equal parts"], "caution": "Some of these results are doubtful; see the notes after them.", "electron_barrier_eV": 0.5, "hole_barrier_eV": 0.53, "hse06_band_gap_eV": 1.03, "interface_energy_J_per_m2": 0.3, "interface_energy_with_no_reservoir_J_per_m2": 0.4, "values_are": "means over the cells", "cells_without_a_result": 0, "barrier_standard_error_eV": 0.14, "barrier_standard_error_is": "from the 0.14 eV by which such a contact's cells usually scatter", "chemical_potentials_against_the_elements_eV": {"Si": 0.01, "Ge": 0.01, "Nb": -0.15, "Ga": -0.49}, "cells": [{"contact_face": "(110)", "contact_strains_percent": [-7.0, -7.0], "area_angstrom2": 65.2, "formula": "Ga12Ge38Nb41Si39", "electron_barrier_eV": 0.5, "hole_barrier_eV": 0.53, "interface_energy_J_per_m2": 0.3, "depth_of_the_deepest_atom_whose_bonding_differs_from_the_bulks_angstrom": 4.0, "k_mesh": [4, 4, 1], "largest_force_eV_per_angstrom": 0.116, "relaxation_settled": true, "thickest_mixed_layer_angstrom": 2.7, "contact_atoms": 53, "contact_atoms_over_3.6_angstrom_from_the_semiconductors": 27, "structure_from_the_learned_potential": {"lattice_angstrom": [[3.921, 5.545, 0.0], [-7.841, 5.545, 0.0], [-0.783, 1.946, 37.336]], "species": ["Ga", "Ga", "Ga", "Ga", "Nb", "Nb", "Nb", "Nb", "Nb", "Nb", "Nb", "Si", "Nb", "Ge", "Si", "Ge", "Nb", "Si", "Nb", "Ge", "Ge", "Nb", "Nb", "Si", "Ge", "Ge", "Si", "Si", "Ge", "Si", "Ge", "Si", "Si", "Ge", "Si", "Si", "Si", "Ge", "Ge", "Ge", "Si", "Si", "Si", "Ge", "Ge", "Ge", "Si", "Si", "Si", "Ge", "Ge", "Ge", "Si", "Si", "Si", "Ge", "Ge", "Ge", "Si", "Si", "Si", "Ge", "Ge", "Ge", "Si", "Si", "Si", "Ge", "Ge", "Ge", "Si", "Si", "Si", "Ge", "Ge", "Ge", "Si", "Ge", "Ge", "Si", "Si", "Ge", "Ge", "Si", "Ge", "Ge", "Si", "Si", "Si", "Si", "Nb", "Si", "Nb", "Ge", "Ge", "Nb", "Nb", "Nb", "Ga", "Ga", "Ga", "Ga", "Nb", "Nb", "Nb", "Nb", "Nb", "Nb", "Nb", "Nb", "Nb", "Nb", "Nb", "Nb", "Ga", "Ga", "Ga", "Ga", "Nb", "Nb", "Nb", "Nb", "Nb", "Nb", "Nb", "Nb", "Nb", "Nb", "Nb", "Nb"], "cartesian_positions_angstrom": [[-5.009, 8.373, -16.087], [-4.675, 4.689, -16.043], [-1.107, 5.711, -15.886], [-1.086, 1.475, -15.614], [0.462, 3.571, -14.848], [-6.371, 6.397, -14.831], [-2.478, 3.759, -14.499], [-3.669, 6.726, -14.016], [-4.482, 10.084, -14.134], [0.714, 6.365, -13.969], [-1.32, 9.007, -13.824], [-5.808, 8.041, -12.989], [-0.766, 1.846, -12.755], [-0.528, 4.46, -12.626], [-3.259, 8.657, -12.157], [-3.777, 4.99, -12.074], [-1.631, 6.638, -11.948], [-3.29, 2.509, -12.047], [-6.46, 5.633, -11.83], [2.504, 4.954, -11.662], [0.875, 2.976, -10.747], [-1.208, 8.895, -10.354], [-1.789, 4.056, -10.276], [-0.29, 6.277, -9.708], [-3.011, 6.598, -9.543], [-1.832, 1.352, -9.72], [-5.606, 6.757, -9.593], [-3.778, 11.003, -9.577], [-3.848, 4.261, -8.066], [-1.992, 8.15, -7.92], [-0.003, 4.286, -7.925], [1.904, 2.738, -7.844], [-1.917, 2.867, -7.777], [-3.918, 9.578, -7.705], [-3.928, 5.524, -5.966], [-7.839, 5.533, -5.86], [0.003, 5.551, -5.892], [-1.946, 6.912, -5.87], [-5.892, 6.926, -5.864], [1.971, 6.929, -5.878], [-1.96, 8.317, -3.921], [-5.881, 8.317, -3.921], [-1.96, 2.772, -3.921], [-3.921, 4.158, -3.921], [-3.921, 9.703, -3.921], [0.0, 4.158, -3.921], [-3.921, 5.545, -1.96], [0.0, 0.0, -1.96], [0.0, 5.545, -1.96], [-1.96, 6.931, -1.96], [-5.881, 6.931, -1.96], [1.96, 6.931, -1.96], [-1.96, 8.317, 0.0], [-5.881, 8.317, 0.0], [-1.96, 2.772, 0.0], [-3.921, 4.158, 0.0], [-3.921, 9.703, 0.0], [0.0, 4.158, 0.0], [-3.921, 5.545, 1.96], [-7.841, 5.545, 1.96], [0.0, 5.545, 1.96], [-1.96, 6.931, 1.96], [-5.881, 6.931, 1.96], [1.96, 6.931, 1.96], [-1.96, 8.317, 3.921], [1.96, 2.772, 3.921], [-1.96, 2.772, 3.921], [-3.921, 4.158, 3.921], [-3.921, 9.703, 3.921], [0.0, 4.158, 3.921], [-3.927, 5.512, 5.913], [-7.852, 5.552, 5.914], [0.009, 5.529, 5.897], [-1.968, 6.893, 5.806], [-5.871, 6.929, 5.912], [1.955, 6.943, 5.897], [-2.008, 8.39, 7.654], [0.031, 4.105, 7.847], [-3.927, 4.137, 7.909], [-5.873, 8.285, 7.912], [-1.948, 2.749, 7.906], [-3.96, 9.74, 7.912], [-2.056, 6.776, 9.314], [-0.016, 5.537, 9.769], [2.037, 6.794, 9.806], [-5.922, 6.954, 9.926], [-4.046, 5.38, 10.002], [-3.834, 10.891, 10.089], [-1.685, 8.211, 11.24], [-2.021, 3.202, 11.253], [-1.798, 5.629, 11.652], [-5.675, 8.449, 11.995], [-0.268, 1.405, 12.286], [0.149, 4.158, 12.373], [-3.721, 7.04, 12.485], [-3.369, 9.774, 12.464], [0.582, 6.986, 12.46], [-4.173, 4.245, 12.489], [-5.81, 6.157, 13.72], [2.205, 5.08, 13.737], [-1.714, 7.747, 13.86], [-1.89, 3.426, 13.86], [0.634, 2.729, 14.626], [-0.324, 5.607, 14.639], [-4.28, 8.442, 14.701], [-3.276, 5.569, 14.722], [-3.78, 2.803, 15.738], [-7.68, 5.61, 15.68], [-5.71, 4.224, 15.704], [-1.826, 1.423, 15.735], [-1.325, 4.199, 16.54], [-5.235, 6.965, 16.564], [1.592, 4.212, 16.504], [-2.29, 6.987, 16.579], [0.156, 2.118, 17.566], [-3.764, 4.912, 17.615], [0.115, 6.253, 17.649], [-3.756, 9.09, 17.472], [-2.325, 2.799, 18.624], [-6.226, 5.566, 18.701], [2.585, 5.604, 18.589], [-1.288, 8.387, 18.702], [0.07, 4.124, 19.552], [-3.672, 7.088, 19.358], [-5.688, 8.43, 19.287], [-1.865, 5.523, 19.635], [0.626, 6.968, 20.538], [-3.244, 9.867, 20.951], [-0.253, 1.407, 20.493], [-4.282, 4.319, 20.725]]}, "structure_relaxed_in_r2scan": {"lattice_angstrom": [[3.921, 5.545, 0.0], [-7.841, 5.545, 0.0], [-0.816, 1.931, 37.342]], "species": ["Ga", "Ga", "Ga", "Ga", "Nb", "Nb", "Nb", "Nb", "Nb", "Nb", "Nb", "Si", "Nb", "Ge", "Si", "Ge", "Nb", "Si", "Nb", "Ge", "Ge", "Nb", "Nb", "Si", "Ge", "Ge", "Si", "Si", "Ge", "Si", "Ge", "Si", "Si", "Ge", "Si", "Si", "Si", "Ge", "Ge", "Ge", "Si", "Si", "Si", "Ge", "Ge", "Ge", "Si", "Si", "Si", "Ge", "Ge", "Ge", "Si", "Si", "Si", "Ge", "Ge", "Ge", "Si", "Si", "Si", "Ge", "Ge", "Ge", "Si", "Si", "Si", "Ge", "Ge", "Ge", "Si", "Si", "Si", "Ge", "Ge", "Ge", "Si", "Ge", "Ge", "Si", "Si", "Ge", "Ge", "Si", "Ge", "Ge", "Si", "Si", "Si", "Si", "Nb", "Si", "Nb", "Ge", "Ge", "Nb", "Nb", "Nb", "Ga", "Ga", "Ga", "Ga", "Nb", "Nb", "Nb", "Nb", "Nb", "Nb", "Nb", "Nb", "Nb", "Nb", "Nb", "Nb", "Ga", "Ga", "Ga", "Ga", "Nb", "Nb", "Nb", "Nb", "Nb", "Nb", "Nb", "Nb", "Nb", "Nb", "Nb", "Nb"], "cartesian_positions_angstrom": [[-4.94, 8.397, -16.064], [-4.613, 4.705, -16.04], [-1.052, 5.699, -15.872], [-1.07, 1.447, -15.637], [0.464, 3.558, -14.81], [-6.34, 6.392, -14.826], [-2.433, 3.766, -14.413], [-3.621, 6.748, -14.001], [-4.465, 10.12, -14.071], [0.721, 6.38, -13.945], [-1.254, 9.015, -13.835], [-5.755, 8.044, -12.983], [-0.725, 1.839, -12.78], [-0.434, 4.44, -12.542], [-3.179, 8.652, -12.184], [-3.762, 4.975, -12.084], [-1.584, 6.606, -11.888], [-3.276, 2.514, -12.016], [-6.442, 5.63, -11.804], [2.528, 4.895, -11.575], [0.953, 2.84, -10.708], [-1.181, 8.887, -10.322], [-1.786, 4.065, -10.243], [-0.227, 6.293, -9.655], [-2.922, 6.638, -9.508], [-1.795, 1.398, -9.654], [-5.473, 6.547, -9.549], [-3.821, 10.988, -9.584], [-3.858, 4.308, -8.11], [-2.02, 8.164, -7.884], [0.01, 4.267, -7.925], [1.895, 2.68, -7.902], [-1.942, 2.89, -7.718], [-3.951, 9.56, -7.714], [-3.947, 5.53, -5.958], [-7.852, 5.528, -5.864], [-0.013, 5.543, -5.889], [-1.957, 6.91, -5.867], [-5.912, 6.934, -5.873], [1.957, 6.917, -5.855], [-1.96, 8.317, -3.921], [-5.881, 8.317, -3.921], [-1.96, 2.772, -3.921], [-3.921, 4.158, -3.921], [-3.921, 9.703, -3.921], [0.0, 4.158, -3.921], [-3.921, 5.545, -1.96], [0.0, 0.0, -1.96], [0.0, 5.545, -1.96], [-1.96, 6.931, -1.96], [-5.881, 6.931, -1.96], [1.96, 6.931, -1.96], [-1.96, 8.317, 0.0], [-5.881, 8.317, 0.0], [-1.96, 2.772, 0.0], [-3.921, 4.158, 0.0], [-3.921, 9.703, 0.0], [0.0, 4.158, 0.0], [-3.921, 5.545, 1.96], [-7.841, 5.545, 1.96], [0.0, 5.545, 1.96], [-1.96, 6.931, 1.96], [-5.881, 6.931, 1.96], [1.96, 6.931, 1.96], [-1.96, 8.317, 3.921], [1.96, 2.772, 3.921], [-1.96, 2.772, 3.921], [-3.921, 4.158, 3.921], [-3.921, 9.703, 3.921], [0.0, 4.158, 3.921], [-3.932, 5.518, 5.898], [-7.861, 5.557, 5.901], [0.006, 5.533, 5.895], [-1.972, 6.895, 5.808], [-5.881, 6.928, 5.907], [1.954, 6.948, 5.888], [-2.013, 8.396, 7.641], [0.027, 4.124, 7.851], [-3.934, 4.135, 7.881], [-5.89, 8.278, 7.909], [-1.95, 2.756, 7.885], [-3.971, 9.741, 7.89], [-2.115, 6.762, 9.278], [-0.062, 5.572, 9.749], [2.072, 6.768, 9.773], [-5.953, 6.92, 9.929], [-4.061, 5.367, 9.959], [-3.816, 10.789, 10.091], [-1.761, 8.246, 11.159], [-1.95, 3.212, 11.177], [-1.806, 5.65, 11.633], [-5.657, 8.448, 12.007], [-0.229, 1.417, 12.2], [0.172, 4.17, 12.312], [-3.689, 7.066, 12.468], [-3.373, 9.789, 12.461], [0.57, 6.968, 12.368], [-4.126, 4.202, 12.43], [-5.793, 6.154, 13.68], [2.22, 5.115, 13.698], [-1.67, 7.771, 13.837], [-1.896, 3.37, 13.827], [0.652, 2.75, 14.606], [-0.304, 5.562, 14.634], [-4.287, 8.421, 14.674], [-3.25, 5.574, 14.686], [-3.786, 2.752, 15.778], [-7.651, 5.61, 15.597], [-5.654, 4.256, 15.714], [-1.792, 1.418, 15.799], [-1.352, 4.168, 16.531], [-5.216, 6.956, 16.52], [1.595, 4.236, 16.485], [-2.288, 6.986, 16.577], [0.189, 2.115, 17.564], [-3.754, 4.934, 17.654], [0.112, 6.212, 17.692], [-3.735, 9.119, 17.422], [-2.306, 2.791, 18.665], [-6.198, 5.56, 18.749], [2.62, 5.594, 18.619], [-1.235, 8.367, 18.698], [0.082, 4.089, 19.618], [-3.618, 7.218, 19.353], [-5.673, 8.417, 19.276], [-1.928, 5.483, 19.734], [0.608, 6.92, 20.556], [-3.198, 9.846, 21.016], [-0.245, 1.395, 20.522], [-4.287, 4.312, 20.746]]}}], "notes_on_the_results": {"notes": ["in its cell the two crystals have mixed, so the interface isn't abrupt: the barrier there is that of the mixed layer found, and not of the contact's own crystal and face, and the interface energy includes the heat of that reaction, as far as this thin cell and short search let it go", "the search could add or remove atoms at the chemical potentials given, as if from a reservoir, and the interface energy includes what that gained; had the two crystals been their only source, with pure elements left over, the same cells would give 0.40 J/m², or less if those elements reacted in turn"]}, "run_times": ["structure search with the learned potential PET-MAD (130 atoms): 472 s on 16 vCPUs (Intel Xeon).", "r²SCAN relaxation in our DFT code (130 atoms): 250 s on 16 vCPUs (AMD EPYC).", "r²SCAN single point in our DFT code (130 atoms): 542 s on 16 vCPUs (AMD EPYC)."]}